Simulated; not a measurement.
{"property": "XPS core-level shifts at a defect", "host": "zinc-blende CdTe", "formula": "CdTe", "space_group": "F-43m", "defect": "an interstitial Te", "symbol": "Te_i(+2)", "charge": 2, "series": ["Core-level shifts of the host's atoms around native defects in zinc-blende CdTe"], "method": "Every value is calculated by DFT, and not measured, in the plane-wave PAW program VASP 6.6.1. The cell has 216 sites, on a lattice from r²SCAN in our DFT code, with one mean-value k-point, a cutoff of 320 eV and the PAW files Cd and Te_GW. The start is the lowest state of this charge in an earlier search of many sites, shapes and spins, in r²SCAN and HSE06. Its relaxation is in the meta-GGA r²SCAN, as a closed shell. That state's bonds, charges and core levels are used to choose at most three atoms, within 5.5 Å of the defect. On that structure, r²SCAN, the screened hybrid HSE06 and the GGA PBEsol give each one's binding energy as the difference of two total energies (ΔSCF), without and with a whole core hole. Its electron leaves the cell, the valence electrons relax, and the atoms and the other core electrons are held. The hole has no spin, and there is no spin–orbit coupling. Such an energy holds a constant of the PAW file, so only its shift is given, from a reference in the same supercell. Our own code aligns each cell with the perfect one by its far atoms' core levels, and takes out the potential of a charged defect's images, as Kumagai and Oba's point charges (Phys. Rev. B 89, 195205) in the crystal's calculated static permittivity. Bader charges are from critic2, with the smooth valence density summed in the whole density's basins, so they can differ from all-electron ones. The warm-ups start from neutral atoms' density, which in a charged cell draws a harmless warning from VASP's mixer (BRMIX).", "definitions": "A positive shift is to a higher binding energy. It's that between two peaks of one sample, with one Fermi level, in the limit of few defects. A defect that moves the Fermi level also moves all the peaks together, which isn't counted. A charged defect's own potential is counted, with no screening by free carriers or by a nearby defect of the other sign. The initial-state part is from the Kohn–Sham core level in the ground state, and the screening part is the rest, which is negative where the electrons screen the hole better than at the reference. The final state is the one that an SCF with a closed shell reached, and there are no satellites, widths or intensities. Few atoms lie beside a dilute defect, so a shift doesn't show that its peak could be seen. A small v is a vacancy.", "lab_check": "This method missed its lab check, whose mark was a mean miss of 25%. On 36 shifts of a host's atom with one or two known bonds changed, r²SCAN's mean miss was 0.63 eV, or 56% of the measured shifts' mean size (59% in HSE06 and 52% in PBEsol). Of the 34 that were measured at 0.3 eV or more, it gave 33 the right sign and 1 almost no shift, but it gave the smaller shift of Si–H in silicon the wrong sign. All are lines of O, C, Si, Ge or As, so no metal's line was checked, and none was measured at a lone defect in a bulk crystal. They are of the same bond at a surface, at an interface or in a film, where its strain, screening and charge differ. Our shift was too large in 13 of the 14 where our defect was charged (mostly O–H), and too small in 15 of the 22 where it was neutral. On 6 shifts between two forms of a guest, mostly in heavily doped or implanted samples, r²SCAN's mean miss was 2.55 eV (89%), with every sign right. Most of that miss is from two shifts in SiO₂ between forms of opposite charge, which it made about 2.5 times too large.", "known_error": "In our tests in r²SCAN, a cell about twice as large moved 35 shifts at 16 charged defects by a mean 0.02 eV (1.5% of their mean size) and at most 0.08, and 12 shifts at 6 neutral ones by a mean 0.04 eV (6%) and at most 0.15, at a deep defect in silicon. A cutoff of 600 eV with harder PAW files for the light elements moved 20 shifts by a mean 0.01 eV (0.7%). Like atoms' core levels in the perfect cells differ by up to 0.04 eV, and mostly by under 0.01, so a shift of under 0.1 eV means little. Searching 47 defects again, with three times the random moves, found a state that was over 0.1 eV lower at 5 of their 154 stable charges (3%), all in oxides.", "notes": ["In the search for starts, the same atoms had a lower state as another defect, so this one is metastable."], "lines": [{"line": "Te 3d", "atom": "Te1", "which": "part of the defect itself, on no site of Te's own or sharing one", "neighbours_in_r²SCAN": "3 Te at 2.80 to 3.04 Å and 3 Cd at 3.14 to 3.28 Å", "Bader_charge_in_r²SCAN_e": 0.0, "against": "the line of Te in the perfect crystal", "no_value": {"r²SCAN": "With the core hole, the far atoms feel about half of the usual charge or less, by a rough test of ours. So unless a filled defect level is only polarised, the valence band may have given the defect much of an electron, leaving a hole spread over the cell, whose energy this cell can't give."}}, {"line": "Cd 3d", "atom": "Cd6", "which": "the Cd whose bonds the defect changes most, or one of several such, which is on or near a site of its own, 3.2 Å from the nearest part of the defect", "neighbours_in_r²SCAN": "4 Te at 2.74 to 3.20 Å", "Bader_charge_in_r²SCAN_e": 0.58, "against": "the line of Cd in the perfect crystal", "shift_eV": {"r²SCAN": 0.94, "HSE06": 0.99, "PBEsol": 0.84}, "agreement_between_methods": "The three methods agree on the sign. They span 0.15 eV, or 16% of their mean size.", "parts_in_r²SCAN_eV": {"initial_state": 0.97, "screening": -0.03}, "alignment_and_images_included_in_r²SCAN_eV": 0.41, "reference_sites_in_r²SCAN": [{"neighbours": "4 Te at 2.84 Å", "Bader_charge_e": 0.6}]}], "structure_in_r²SCAN": {"shape": "One Te lies between the sites, with 3 Te at 2.80 to 3.04 Å and 3 Cd at 3.14 to 3.28 Å. Of the host's other atoms, these have drawn apart: Cd–Te from 2.84 to 4.09 Å.", "largest_force_eV_per_Å": 0.02, "triplet_above_the_closed_shell_at_this_structure_and_k_point_eV": 0.92, "nearest_and_most_shifted_atoms": {"columns": "atom, x, y and z (Å from the defect's middle), Bader charge (e), and initial-state shift (eV; Cd 3d and Te 3d) from its own site in the perfect crystal, or for one of the defect's own atoms from its reference", "rows": ["Te1 0.000 0.000 0.000 +0.00 +1.67", "Te2 -0.615 -2.473 -1.158 -0.41 +1.01", "Te3 2.543 1.210 -0.940 -0.47 +1.10", "Te4 -0.864 1.307 2.610 -0.49 +1.05", "Cd5 0.935 -0.535 -2.954 +0.59 +0.83", "Cd6 -2.984 -0.071 1.155 +0.58 +0.97", "Cd7 0.860 3.065 0.810 +0.60 +0.80", "Te8 2.448 -2.107 2.385 -0.57 +0.50", "Cd9 0.964 -3.918 0.791 +0.59 +0.46", "Cd10 0.849 -0.516 4.110 +0.60 +0.51", "Cd11 4.145 -0.499 0.777 +0.60 +0.48", "Te12 -0.839 1.185 -4.235 -0.57 +0.56", "Cd13 -2.422 2.807 -2.516 +0.61 +0.51", "Te14 -4.204 1.248 -0.930 -0.56 +0.60", "Te15 -0.832 4.491 -0.894 -0.57 +0.54", "Te16 -4.162 -2.170 2.473 -0.57 +0.58", "Cd17 -2.696 -3.872 -2.765 +0.58 +0.60"]}, "primitive_cell_Å": ["3.2787 -3.2787 0.0000", "-3.2787 0.0000 -3.2787", "3.2787 3.2787 0.0000"], "supercell_matrix": [[-3, -6, -3], [-3, 0, 3], [-3, 0, -3]], "nearest_image_Å": 19.7}, "run_times": ["r²SCAN relaxation in VASP, with core levels and a triplet's single point (217 atoms): 4,925 s on 16 vCPUs (AMD EPYC).", "r²SCAN relaxation of the perfect cell in VASP, with core levels (216 atoms): 1,719 s on 16 vCPUs (AMD EPYC).", "r²SCAN single point in VASP, and its Bader charges in critic2, 2 runs (216 to 217 atoms): 1,250 to 2,111 s each on 16 vCPUs (AMD EPYC, Intel Xeon).", "r²SCAN single points without a core hole and with each, in VASP, from a semilocal warm-up, 3 runs (216 to 217 atoms): 1,744 to 6,683 s each on 16 vCPUs (AMD EPYC, Intel Xeon).", "HSE06 single point without a core hole, in VASP, from a semilocal warm-up, 2 runs (216 to 217 atoms): 4,582 to 5,432 s each on 16 vCPUs (AMD EPYC, Intel Xeon).", "HSE06 single point with a core hole, in VASP, from a semilocal warm-up, 2 runs (216 to 217 atoms): 6,571 to 8,454 s each on 16 vCPUs (AMD EPYC, Intel Xeon).", "PBEsol single points without a core hole and with each, in VASP, from a semilocal warm-up, 2 runs (216 to 217 atoms): 1,318 to 1,909 s each on 16 vCPUs (AMD EPYC).", "PBEsol single point without a core hole, in VASP, from a semilocal warm-up (216 atoms): 646 s on 16 vCPUs (Intel Xeon)."]}